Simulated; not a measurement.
{"material": "amorphous Dy₂Si₂O₇ on GaN", "family": "amorphous insulators on GaN and silicon carbide", "design": {"channel": "GaN", "host": "Dy", "guest": "Si", "share": 0.5, "nitrogen": 0}, "what": "one periodic stack of amorphous Dy₂Si₂O₇ and GaN(0001), with two interfaces", "formula": "Dy20Ga120H18N120O79Si20", "method": "Quenched from the melt with the learned potential PET-MAD, and partly relaxed in r²SCAN (our DFT code) with the channel's inner planes held. The barriers use this stack's line-up, HSE06 edges for the channel, and dielectric-dependent PBE0 edges for the vibrating glass. The channel is two mirrored halves, whose backs are capped with hydrogen and face each other across a gap.", "check_against_measurements": {"summary": "Barriers for holes were compared with 18 photoemission values from three groups, mostly of simple oxides on GaN. A change of insulator within one group's values was 0.63 eV off, against 1.03 eV for predicting no change, but among the metal oxides alone it was hardly better than predicting no change. Barriers for electrons failed the same check (1.6 eV off, no better than no change), and oxynitrides, the interface's own dipole and the other properties are unchecked.", "properties": {"barrier for holes": {"bar": "missed, with an error in a change of 0.63 eV, where 0.5 was allowed and predicting no change gives 1.03", "least_change_taken_as_resolved": "0.65 eV"}}, "failed": {"barrier for electrons": "an error in a change of 1.63 eV, against a bar of 0.50 and 1.60 for predicting no change"}}, "known_limit": "Against 12 measured cases on GaN and SiC, ten of this method's conduction edges were within about 0.8 eV, as often high as low. MgO's was about 3 eV too low, and that of an oxide of Al and Ti 1.5 eV too high. So a change in the barrier for electrons between insulators was no better than predicting none. Where our DFT code holds a lanthanide's 4f shell in the core, it uses pslibrary's PAW files with an added f projector. That projector was set by agreement with VASP, so a repeat in VASP isn't wholly independent.", "caveats": ["The learned potential treated Dy as Y. DFT has Dy with its 4f shell in the core, so the edges leave out any 4f levels.", "By our own rule, a cell is partly crystallised if its cations' strongest Bragg peak is over half a perfect crystal's. Glassy ones have 0.15 to 0.4 of it, and some lie between.", "The hybrid's gaps of these glasses can miss those of real films by about 2 eV either way. Silica's is 9.9 eV against a measured 8.9 (Afanas'ev and Stesmans, 2000), and MgO's barriers on GaN are 2.3 eV for holes and 0.1 for electrons, against a measured 1.2 and 2.8 (Supardan and colleagues, 2019)."], "against_photoemission": "This very pair wasn't compared. In the check's SiO₂ on GaN, the barrier for holes is within 0.1 eV of the median of 2 series of measurements (whose values span 1.2 eV). This design may miss by another amount.", "quench_ps": 13.8, "partly_crystallised": false, "strongest_bragg_peak_of_the_cations": 0.248, "barriers_ev": {"electrons": 3.052, "holes": 1.054}, "r2scan_gap_at_one_k_point_ev": 2.065, "largest_force_left_ev_angstrom": 0.061, "structure_from_learned_potential": {"lattice_angstrom": [[9.567, 5.524, 0.0], [-9.567, 5.524, 0.0], [0.0, 0.0, 46.241]], "sites_fractional": [["Ga", 0.994, 0.5002, 0.607], ["Ga", 0.1676, 0.8348, 0.6077], ["Ga", 0.9971, 0.9942, 0.6067], ["Ga", 0.1611, 0.326, 0.6057], ["Ga", 0.3328, 0.6629, 0.6068], ["Ga", 0.3349, 0.1633, 0.6061], ["Ga", 0.4954, 0.499, 0.6041], ["Ga", 0.6656, 0.8336, 0.6043], ["Ga", 0.4999, 0.9954, 0.6117], ["Ga", 0.6652, 0.3363, 0.6032], ["Ga", 0.8327, 0.6695, 0.6073], ["Ga", 0.8323, 0.1646, 0.6065], ["N", 0.1652, 0.6639, 0.5945], ["N", 0.3399, 0.0005, 0.5934], ["N", 0.1658, 0.1602, 0.5932], ["N", 0.3276, 0.494, 0.5923], ["N", 0.4969, 0.8308, 0.5931], ["N", 0.4971, 0.3331, 0.5921], ["N", 0.663, 0.6629, 0.5924], ["N", 0.8342, 0.0006, 0.5919], ["N", 0.6647, 0.167, 0.5944], ["N", 0.8309, 0.503, 0.5922], ["N", 0.9988, 0.83, 0.5921], ["N", 0.9977, 0.3347, 0.5934], ["Ga", 0.1666, 0.6668, 0.5514], ["Ga", 0.3349, 0.9997, 0.5513], ["Ga", 0.1664, 0.165, 0.5507], ["Ga", 0.3323, 0.4995, 0.5501], ["Ga", 0.4992, 0.8337, 0.5509], ["Ga", 0.499, 0.3329, 0.5497], ["Ga", 0.667, 0.6663, 0.5502], ["Ga", 0.8342, 0.0004, 0.5502], ["Ga", 0.6655, 0.165, 0.5512], ["Ga", 0.8338, 0.5014, 0.5501], ["Ga", 0.0002, 0.833, 0.5506], ["Ga", 0.9995, 0.3337, 0.5508], ["N", 0.0, 0.5, 0.5368], ["N", 0.1667, 0.8333, 0.5368], ["N", 0.0, 0.0, 0.5368], ["N", 0.1667, 0.3333, 0.5368], ["N", 0.3333, 0.6667, 0.5368], ["N", 0.3333, 0.1667, 0.5368], ["N", 0.5, 0.5, 0.5368], ["N", 0.6667, 0.8333, 0.5368], ["N", 0.5, 0.0, 0.5368], ["N", 0.6667, 0.3333, 0.5368], ["N", 0.8333, 0.6667, 0.5368], ["N", 0.8333, 0.1667, 0.5368], ["Ga", 0.0, 0.5, 0.4944], ["Ga", 0.1667, 0.8333, 0.4944], ["Ga", 0.0, 0.0, 0.4944], ["Ga", 0.1667, 0.3333, 0.4944], ["Ga", 0.3333, 0.6667, 0.4944], ["Ga", 0.3333, 0.1667, 0.4944], ["Ga", 0.5, 0.5, 0.4944], ["Ga", 0.6667, 0.8333, 0.4944], ["Ga", 0.5, 0.0, 0.4944], ["Ga", 0.6667, 0.3333, 0.4944], ["Ga", 0.8333, 0.6667, 0.4944], ["Ga", 0.8333, 0.1667, 0.4944], ["N", 0.1667, 0.6667, 0.4806], ["N", 0.3333, 1.0, 0.4806], ["N", 0.1667, 0.1667, 0.4806], ["N", 0.3333, 0.5, 0.4806], ["N", 0.5, 0.8333, 0.4806], ["N", 0.5, 0.3333, 0.4806], ["N", 0.6667, 0.6667, 0.4806], ["N", 0.8333, 1.0, 0.4806], ["N", 0.6667, 0.1667, 0.4806], ["N", 0.8333, 0.5, 0.4806], ["N", 0.0, 0.8333, 0.4806], ["N", 1.0, 0.3333, 0.4806], ["Ga", 0.1667, 0.6667, 0.4383], ["Ga", 0.3333, 1.0, 0.4383], ["Ga", 0.1667, 0.1667, 0.4383], ["Ga", 0.3333, 0.5, 0.4383], ["Ga", 0.5, 0.8333, 0.4383], ["Ga", 0.5, 0.3333, 0.4383], ["Ga", 0.6667, 0.6667, 0.4383], ["Ga", 0.8333, 1.0, 0.4383], ["Ga", 0.6667, 0.1667, 0.4383], ["Ga", 0.8333, 0.5, 0.4383], ["Ga", 0.0, 0.8333, 0.4383], ["Ga", 1.0, 0.3333, 0.4383], ["N", 0.0, 0.5, 0.4244], ["N", 0.1667, 0.8333, 0.4244], ["N", 0.0, 0.0, 0.4244], ["N", 0.1667, 0.3333, 0.4244], ["N", 0.3333, 0.6667, 0.4244], ["N", 0.3333, 0.1667, 0.4244], ["N", 0.5, 0.5, 0.4244], ["N", 0.6667, 0.8333, 0.4244], ["N", 0.5, 0.0, 0.4244], ["N", 0.6667, 0.3333, 0.4244], ["N", 0.8333, 0.6667, 0.4244], ["N", 0.8333, 0.1667, 0.4244], ["Ga", 0.0, 0.5, 0.3821], ["Ga", 0.1667, 0.8333, 0.3821], ["Ga", 0.0, 0.0, 0.3821], ["Ga", 0.1667, 0.3333, 0.3821], ["Ga", 0.3333, 0.6667, 0.3821], ["Ga", 0.3333, 0.1667, 0.3821], ["Ga", 0.5, 0.5, 0.3821], ["Ga", 0.6667, 0.8333, 0.3821], ["Ga", 0.5, 0.0, 0.3821], ["Ga", 0.6667, 0.3333, 0.3821], ["Ga", 0.8333, 0.6667, 0.3821], ["Ga", 0.8333, 0.1667, 0.3821], ["N", 0.1667, 0.6667, 0.3683], ["N", 0.3333, 1.0, 0.3683], ["N", 0.1667, 0.1667, 0.3683], ["N", 0.3333, 0.5, 0.3683], ["N", 0.5, 0.8333, 0.3683], ["N", 0.5, 0.3333, 0.3683], ["N", 0.6667, 0.6667, 0.3683], ["N", 0.8333, 1.0, 0.3683], ["N", 0.6667, 0.1667, 0.3683], ["N", 0.8333, 0.5, 0.3683], ["N", 0.0, 0.8333, 0.3683], ["N", 1.0, 0.3333, 0.3683], ["H", 0.3333, 1.0, 0.3462], ["H", 0.1667, 0.1667, 0.3462], ["H", 0.3333, 0.5, 0.3462], ["H", 0.5, 0.8333, 0.3462], ["H", 0.6667, 0.6667, 0.3462], ["H", 0.6667, 0.1667, 0.3462], ["H", 0.8333, 0.5, 0.3462], ["H", 0.0, 0.8333, 0.3462], ["H", 1.0, 0.3333, 0.3462], ["Ga", 0.0009, 0.5012, 0.0018], ["Ga", 0.1727, 0.833, 0.9987], ["Ga", 0.0015, 0.9986, 1.0], ["Ga", 0.1683, 0.3349, 0.0004], ["Ga", 0.334, 0.6682, 0.0002], ["Ga", 0.3348, 0.166, 0.999], ["Ga", 0.5048, 0.4987, 0.0005], ["Ga", 0.6667, 0.8312, 0.0001], ["Ga", 0.5043, 0.0048, 0.9996], ["Ga", 0.6679, 0.3365, 1.0], ["Ga", 0.8365, 0.6684, 0.0005], ["Ga", 0.8361, 0.1646, 0.0018], ["N", 0.1687, 0.667, 0.0149], ["N", 0.3358, 0.0007, 0.0137], ["N", 0.1653, 0.1668, 0.0134], ["N", 0.3381, 0.5016, 0.0133], ["N", 0.5011, 0.834, 0.013], ["N", 0.5021, 0.3326, 0.0145], ["N", 0.6691, 0.6673, 0.014], ["N", 0.8337, 0.9968, 0.0148], ["N", 0.6717, 0.1719, 0.0136], ["N", 0.8344, 0.5011, 0.0141], ["N", 0.0042, 0.8334, 0.0131], ["N", 0.0012, 0.3326, 0.0144], ["Ga", 0.1673, 0.6675, 0.0564], ["Ga", 0.3334, 0.0001, 0.0557], ["Ga", 0.1666, 0.1666, 0.0558], ["Ga", 0.3342, 0.5004, 0.056], ["Ga", 0.5001, 0.8335, 0.0558], ["Ga", 0.5001, 0.3328, 0.0562], ["Ga", 0.667, 0.6669, 0.0562], ["Ga", 0.8336, 0.9992, 0.0565], ["Ga", 0.6671, 0.1676, 0.0561], ["Ga", 0.8332, 0.4999, 0.0563], ["Ga", 0.0011, 0.8334, 0.0557], ["Ga", 0.0004, 0.3332, 0.0565], ["N", 0.0, 0.5, 0.07], ["N", 0.1667, 0.8333, 0.07], ["N", 0.0, 0.0, 0.07], ["N", 0.1667, 0.3333, 0.07], ["N", 0.3333, 0.6667, 0.07], ["N", 0.3333, 0.1667, 0.07], ["N", 0.5, 0.5, 0.07], ["N", 0.6667, 0.8333, 0.07], ["N", 0.5, 0.0, 0.07], ["N", 0.6667, 0.3333, 0.07], ["N", 0.8333, 0.6667, 0.07], ["N", 0.8333, 0.1667, 0.07], ["Ga", 0.0, 0.5, 0.1123], ["Ga", 0.1667, 0.8333, 0.1123], ["Ga", 0.0, 0.0, 0.1123], ["Ga", 0.1667, 0.3333, 0.1123], ["Ga", 0.3333, 0.6667, 0.1123], ["Ga", 0.3333, 0.1667, 0.1123], ["Ga", 0.5, 0.5, 0.1123], ["Ga", 0.6667, 0.8333, 0.1123], ["Ga", 0.5, 0.0, 0.1123], ["Ga", 0.6667, 0.3333, 0.1123], ["Ga", 0.8333, 0.6667, 0.1123], ["Ga", 0.8333, 0.1667, 0.1123], ["N", 0.1667, 0.6667, 0.1262], ["N", 0.3333, 1.0, 0.1262], ["N", 0.1667, 0.1667, 0.1262], ["N", 0.3333, 0.5, 0.1262], ["N", 0.5, 0.8333, 0.1262], ["N", 0.5, 0.3333, 0.1262], ["N", 0.6667, 0.6667, 0.1262], ["N", 0.8333, 1.0, 0.1262], ["N", 0.6667, 0.1667, 0.1262], ["N", 0.8333, 0.5, 0.1262], ["N", 0.0, 0.8333, 0.1262], ["N", 1.0, 0.3333, 0.1262], ["Ga", 0.1667, 0.6667, 0.1685], ["Ga", 0.3333, 1.0, 0.1685], ["Ga", 0.1667, 0.1667, 0.1685], ["Ga", 0.3333, 0.5, 0.1685], ["Ga", 0.5, 0.8333, 0.1685], ["Ga", 0.5, 0.3333, 0.1685], ["Ga", 0.6667, 0.6667, 0.1685], ["Ga", 0.8333, 1.0, 0.1685], ["Ga", 0.6667, 0.1667, 0.1685], ["Ga", 0.8333, 0.5, 0.1685], ["Ga", 0.0, 0.8333, 0.1685], ["Ga", 1.0, 0.3333, 0.1685], ["N", 0.0, 0.5, 0.1823], ["N", 0.1667, 0.8333, 0.1823], ["N", 0.0, 0.0, 0.1823], ["N", 0.1667, 0.3333, 0.1823], ["N", 0.3333, 0.6667, 0.1823], ["N", 0.3333, 0.1667, 0.1823], ["N", 0.5, 0.5, 0.1823], ["N", 0.6667, 0.8333, 0.1823], ["N", 0.5, 0.0, 0.1823], ["N", 0.6667, 0.3333, 0.1823], ["N", 0.8333, 0.6667, 0.1823], ["N", 0.8333, 0.1667, 0.1823], ["Ga", 0.0, 0.5, 0.2247], ["Ga", 0.1667, 0.8333, 0.2247], ["Ga", 0.0, 0.0, 0.2247], ["Ga", 0.1667, 0.3333, 0.2247], ["Ga", 0.3333, 0.6667, 0.2247], ["Ga", 0.3333, 0.1667, 0.2247], ["Ga", 0.5, 0.5, 0.2247], ["Ga", 0.6667, 0.8333, 0.2247], ["Ga", 0.5, 0.0, 0.2247], ["Ga", 0.6667, 0.3333, 0.2247], ["Ga", 0.8333, 0.6667, 0.2247], ["Ga", 0.8333, 0.1667, 0.2247], ["N", 0.1667, 0.6667, 0.2385], ["N", 0.3333, 1.0, 0.2385], ["N", 0.1667, 0.1667, 0.2385], ["N", 0.3333, 0.5, 0.2385], ["N", 0.5, 0.8333, 0.2385], ["N", 0.5, 0.3333, 0.2385], ["N", 0.6667, 0.6667, 0.2385], ["N", 0.8333, 1.0, 0.2385], ["N", 0.6667, 0.1667, 0.2385], ["N", 0.8333, 0.5, 0.2385], ["N", 0.0, 0.8333, 0.2385], ["N", 1.0, 0.3333, 0.2385], ["H", 0.3333, 1.0, 0.2606], ["H", 0.1667, 0.1667, 0.2606], ["H", 0.3333, 0.5, 0.2606], ["H", 0.5, 0.8333, 0.2606], ["H", 0.6667, 0.6667, 0.2606], ["H", 0.6667, 0.1667, 0.2606], ["H", 0.8333, 0.5, 0.2606], ["H", 0.0, 0.8333, 0.2606], ["H", 1.0, 0.3333, 0.2606], ["O", 0.8211, 0.6837, 0.6476], ["O", 0.0559, 0.8779, 0.7108], ["O", 0.7158, 0.9209, 0.863], ["O", 0.8644, 0.8436, 0.83], ["O", 0.4959, 0.916, 0.7245], ["O", 0.0005, 0.3207, 0.6868], ["O", 0.7054, 0.5891, 0.7384], ["O", 0.5442, 0.0655, 0.9021], ["O", 0.9783, 0.139, 0.8354], ["Si", 0.2604, 0.0993, 0.8937], ["Dy", 0.3077, 0.5842, 0.8763], ["O", 0.6917, 0.8273, 0.6432], ["Si", 0.6437, 0.3066, 0.829], ["O", 0.1469, 0.5132, 0.9148], ["O", 0.3227, 0.7513, 0.7983], ["Dy", 0.545, 0.9728, 0.8628], ["O", 0.3377, 0.4068, 0.765], ["Dy", 0.9086, 0.6843, 0.8559], ["Si", 0.3951, 0.5512, 0.6675], ["O", 0.0735, 0.1797, 0.7606], ["O", 0.7548, 0.2962, 0.6785], ["O", 0.0056, 0.8799, 0.7636], ["Dy", 0.5941, 0.9034, 0.7716], ["Si", 0.0704, 0.8171, 0.7417], ["Dy", 0.519, 0.4392, 0.8694], ["O", 0.1791, 0.3792, 0.96], ["O", 0.623, 0.134, 0.7597], ["O", 0.8764, 0.3095, 0.784], ["O", 0.1027, 0.7502, 0.8303], ["Si", 0.8305, 0.9905, 0.9496], ["O", 0.7211, 0.4537, 0.8468], ["Dy", 0.9632, 0.3166, 0.826], ["O", 0.7618, 0.3787, 0.7398], ["O", 0.8451, 0.5425, 0.6947], ["Si", 0.7352, 0.2886, 0.7717], ["O", 0.2707, 0.4371, 0.6889], ["O", 0.6604, 0.3433, 0.7943], ["O", 0.3685, 0.98, 0.8275], ["Dy", 0.1871, 0.0077, 0.675], ["O", 0.9287, 0.8332, 0.89], ["O", 0.8039, 0.9649, 0.7652], ["O", 0.229, 0.8452, 0.7462], ["Dy", 0.583, 0.1599, 0.7143], ["O", 0.3773, 0.1972, 0.6467], ["O", 0.3321, 0.1897, 0.9613], ["Si", 0.8378, 0.2077, 0.6764], ["O", 0.4285, 0.5187, 0.9034], ["O", 0.8226, 0.6471, 0.9597], ["O", 0.6639, 0.6703, 0.862], ["Dy", 0.3802, 0.5837, 0.8005], ["O", 0.3548, 0.6358, 0.6456], ["Dy", 0.9538, 0.0332, 0.8771], ["O", 0.3377, 0.7715, 0.8538], ["O", 0.688, 0.8451, 0.9597], ["Si", 0.1308, 0.2901, 0.6782], ["O", 0.6807, 0.3666, 0.9583], ["Si", 0.8054, 0.4544, 0.6648], ["Si", 0.8276, 0.8285, 0.6589], ["Dy", 0.0872, 0.5364, 0.7127], ["O", 0.5967, 0.7873, 0.8151], ["O", 0.4083, 0.244, 0.8979], ["O", 0.5277, 0.026, 0.9607], ["O", 0.0633, 0.4665, 0.8634], ["Si", 0.8105, 0.5408, 0.7297], ["O", 0.2355, 0.9544, 0.908], ["Si", 0.1676, 0.3461, 0.7662], ["O", 0.4727, 0.2456, 0.8357], ["O", 0.3061, 0.6555, 0.9596], ["O", 0.6564, 0.399, 0.6452], ["O", 0.7502, 0.0905, 0.7004], ["Dy", 0.5908, 0.8777, 0.6805], ["O", 0.1799, 0.8264, 0.9595], ["Dy", 0.6989, 0.1968, 0.9321], ["O", 0.1528, 0.2936, 0.6443], ["Si", 0.0012, 0.4776, 0.8948], ["O", 0.9759, 0.639, 0.7403], ["O", 0.6781, 0.536, 0.9126], ["O", 0.385, 0.4995, 0.8436], ["O", 0.9905, 0.6196, 0.8968], ["O", 0.1525, 0.4007, 0.7984], ["Dy", 0.0035, 0.0219, 0.7981], ["O", 0.1822, 0.8696, 0.6451], ["Dy", 0.0177, 0.7941, 0.9285], ["O", 0.8327, 0.1324, 0.9617], ["Dy", 0.3253, 0.3298, 0.933], ["O", 0.8694, 0.3349, 0.9045], ["O", 0.941, 0.4952, 0.6458], ["Dy", 0.9385, 0.9968, 0.729], ["O", 0.2259, 0.0955, 0.8036], ["Si", 0.6799, 0.5092, 0.9465], ["O", 0.5321, 0.9819, 0.6494], ["O", 0.5088, 0.6489, 0.6907], ["Dy", 0.3774, 0.8887, 0.9302], ["Dy", 0.4916, 0.5361, 0.7329], ["O", 0.9753, 0.9588, 0.6464], ["O", 0.6934, 0.1958, 0.8374], ["Si", 0.7057, 0.8023, 0.84], ["Si", 0.3323, 0.8707, 0.7184], ["O", 0.8104, 0.9908, 0.9153], ["O", 0.0189, 0.4986, 0.9624], ["O", 0.5371, 0.5008, 0.9605], ["O", 0.2258, 0.0707, 0.859], ["Si", 0.4968, 0.3416, 0.6614], ["O", 0.8014, 0.861, 0.6916], ["O", 0.2607, 0.7281, 0.7], ["O", 0.1074, 0.1534, 0.6944], ["O", 0.1474, 0.1448, 0.9051], ["O", 0.9655, 0.9769, 0.9599], ["Si", 0.1616, 0.5137, 0.9501], ["Si", 0.3192, 0.0988, 0.8295], ["O", 0.464, 0.4667, 0.6484], ["O", 0.1382, 0.4366, 0.7421], ["O", 0.5163, 0.3354, 0.6951], ["O", 0.3588, 0.0165, 0.703], ["Si", 0.2659, 0.8013, 0.8255], ["Dy", 0.6325, 0.7401, 0.908], ["O", 0.5, 0.6904, 0.7593], ["O", 0.8445, 0.1527, 0.6455], ["O", 0.468, 0.7861, 0.901]]}, "structure_after_r2scan": {"lattice_angstrom": [[9.567, 5.524, 0.0], [-9.567, 5.524, 0.0], [0.0, 0.0, 46.241]], "sites_fractional": [["Ga", 0.9946, 0.4999, 0.6074], ["Ga", 0.1674, 0.8342, 0.6082], ["Ga", 0.9976, 0.9944, 0.6066], ["Ga", 0.162, 0.3266, 0.6058], ["Ga", 0.3337, 0.6627, 0.6071], ["Ga", 0.3352, 0.1637, 0.6059], ["Ga", 0.4964, 0.4992, 0.6044], ["Ga", 0.666, 0.8336, 0.6043], ["Ga", 0.5003, 0.9954, 0.6121], ["Ga", 0.6661, 0.3363, 0.6032], ["Ga", 0.8332, 0.6699, 0.6074], ["Ga", 0.833, 0.1641, 0.6069], ["N", 0.1659, 0.6633, 0.5946], ["N", 0.3397, 0.0004, 0.5936], ["N", 0.1662, 0.1608, 0.5931], ["N", 0.329, 0.4941, 0.5924], ["N", 0.4974, 0.831, 0.5932], ["N", 0.4982, 0.3338, 0.5921], ["N", 0.6634, 0.663, 0.5924], ["N", 0.8347, 0.0008, 0.5919], ["N", 0.6657, 0.1671, 0.5945], ["N", 0.8317, 0.5034, 0.5923], ["N", 0.9992, 0.8302, 0.5921], ["N", 0.9981, 0.3344, 0.5935], ["Ga", 0.1666, 0.6666, 0.5516], ["Ga", 0.3349, 0.9995, 0.5515], ["Ga", 0.1663, 0.1651, 0.5507], ["Ga", 0.3325, 0.4996, 0.5502], ["Ga", 0.4992, 0.8338, 0.5511], ["Ga", 0.4991, 0.3331, 0.5498], ["Ga", 0.667, 0.6664, 0.5503], ["Ga", 0.8343, 0.0005, 0.5503], ["Ga", 0.6656, 0.1649, 0.5514], ["Ga", 0.8341, 0.5017, 0.5502], ["Ga", 0.0003, 0.833, 0.5507], ["Ga", 0.9995, 0.3337, 0.551], ["N", 0.0, 0.5, 0.5368], ["N", 0.1667, 0.8333, 0.5368], ["N", 0.0, 0.0, 0.5368], ["N", 0.1667, 0.3333, 0.5368], ["N", 0.3333, 0.6667, 0.5368], ["N", 0.3333, 0.1667, 0.5368], ["N", 0.5, 0.5, 0.5368], ["N", 0.6667, 0.8333, 0.5368], ["N", 0.5, 0.0, 0.5368], ["N", 0.6667, 0.3333, 0.5368], ["N", 0.8333, 0.6667, 0.5368], ["N", 0.8333, 0.1667, 0.5368], ["Ga", 0.0, 0.5, 0.4944], ["Ga", 0.1667, 0.8333, 0.4944], ["Ga", 0.0, 0.0, 0.4944], ["Ga", 0.1667, 0.3333, 0.4944], ["Ga", 0.3333, 0.6667, 0.4944], ["Ga", 0.3333, 0.1667, 0.4944], ["Ga", 0.5, 0.5, 0.4944], ["Ga", 0.6667, 0.8333, 0.4944], ["Ga", 0.5, 0.0, 0.4944], ["Ga", 0.6667, 0.3333, 0.4944], ["Ga", 0.8333, 0.6667, 0.4944], ["Ga", 0.8333, 0.1667, 0.4944], ["N", 0.1667, 0.6667, 0.4806], ["N", 0.3333, 1.0, 0.4806], ["N", 0.1667, 0.1667, 0.4806], ["N", 0.3333, 0.5, 0.4806], ["N", 0.5, 0.8333, 0.4806], ["N", 0.5, 0.3333, 0.4806], ["N", 0.6667, 0.6667, 0.4806], ["N", 0.8333, 1.0, 0.4806], ["N", 0.6667, 0.1667, 0.4806], ["N", 0.8333, 0.5, 0.4806], ["N", 0.0, 0.8333, 0.4806], ["N", 1.0, 0.3333, 0.4806], ["Ga", 0.1667, 0.6667, 0.4383], ["Ga", 0.3333, 1.0, 0.4383], ["Ga", 0.1667, 0.1667, 0.4383], ["Ga", 0.3333, 0.5, 0.4383], ["Ga", 0.5, 0.8333, 0.4383], ["Ga", 0.5, 0.3333, 0.4383], ["Ga", 0.6667, 0.6667, 0.4383], ["Ga", 0.8333, 1.0, 0.4383], ["Ga", 0.6667, 0.1667, 0.4383], ["Ga", 0.8333, 0.5, 0.4383], ["Ga", 0.0, 0.8333, 0.4383], ["Ga", 1.0, 0.3333, 0.4383], ["N", 0.0, 0.5, 0.4244], ["N", 0.1667, 0.8333, 0.4244], ["N", 0.0, 0.0, 0.4244], ["N", 0.1667, 0.3333, 0.4244], ["N", 0.3333, 0.6667, 0.4244], ["N", 0.3333, 0.1667, 0.4244], ["N", 0.5, 0.5, 0.4244], ["N", 0.6667, 0.8333, 0.4244], ["N", 0.5, 0.0, 0.4244], ["N", 0.6667, 0.3333, 0.4244], ["N", 0.8333, 0.6667, 0.4244], ["N", 0.8333, 0.1667, 0.4244], ["Ga", 0.0, 0.5, 0.3821], ["Ga", 0.1667, 0.8333, 0.3821], ["Ga", 0.0, 0.0, 0.3821], ["Ga", 0.1667, 0.3333, 0.3821], ["Ga", 0.3333, 0.6667, 0.3821], ["Ga", 0.3333, 0.1667, 0.3821], ["Ga", 0.5, 0.5, 0.3821], ["Ga", 0.6667, 0.8333, 0.3821], ["Ga", 0.5, 0.0, 0.3821], ["Ga", 0.6667, 0.3333, 0.3821], ["Ga", 0.8333, 0.6667, 0.3821], ["Ga", 0.8333, 0.1667, 0.3821], ["N", 0.1667, 0.6667, 0.3683], ["N", 0.3333, 1.0, 0.3683], ["N", 0.1667, 0.1667, 0.3683], ["N", 0.3333, 0.5, 0.3683], ["N", 0.5, 0.8333, 0.3683], ["N", 0.5, 0.3333, 0.3683], ["N", 0.6667, 0.6667, 0.3683], ["N", 0.8333, 1.0, 0.3683], ["N", 0.6667, 0.1667, 0.3683], ["N", 0.8333, 0.5, 0.3683], ["N", 0.0, 0.8333, 0.3683], ["N", 1.0, 0.3333, 0.3683], ["H", 0.3333, 1.0, 0.3462], ["H", 0.1667, 0.1667, 0.3462], ["H", 0.3333, 0.5, 0.3462], ["H", 0.5, 0.8333, 0.3462], ["H", 0.6667, 0.6667, 0.3462], ["H", 0.6667, 0.1667, 0.3462], ["H", 0.8333, 0.5, 0.3462], ["H", 0.0, 0.8333, 0.3462], ["H", 1.0, 0.3333, 0.3462], ["Ga", 0.0, 0.5025, 0.0023], ["Ga", 0.1713, 0.8341, 0.9984], ["Ga", 0.9999, 0.9999, 0.9996], ["Ga", 0.1669, 0.3362, 0.0002], ["Ga", 0.333, 0.6693, 0.0001], ["Ga", 0.3336, 0.1677, 0.9987], ["Ga", 0.5036, 0.4996, 0.0003], ["Ga", 0.6663, 0.8326, 0.9995], ["Ga", 0.5025, 0.0053, 0.9991], ["Ga", 0.6668, 0.3377, 0.9994], ["Ga", 0.8347, 0.6685, 0.0002], ["Ga", 0.8351, 0.1665, 0.0023], ["N", 0.1684, 0.6688, 0.015], ["N", 0.3348, 0.002, 0.0135], ["N", 0.1638, 0.1681, 0.0132], ["N", 0.3372, 0.5024, 0.0132], ["N", 0.501, 0.8352, 0.0128], ["N", 0.5018, 0.3339, 0.0143], ["N", 0.6681, 0.6686, 0.0138], ["N", 0.8326, 0.9977, 0.0147], ["N", 0.6698, 0.1728, 0.0134], ["N", 0.8329, 0.5019, 0.0141], ["N", 0.0024, 0.8343, 0.0128], ["N", 0.001, 0.3341, 0.0147], ["Ga", 0.1674, 0.6679, 0.0564], ["Ga", 0.3333, 0.0003, 0.0554], ["Ga", 0.1663, 0.1668, 0.0556], ["Ga", 0.3341, 0.5005, 0.0558], ["Ga", 0.5002, 0.8338, 0.0555], ["Ga", 0.5001, 0.3329, 0.056], ["Ga", 0.6669, 0.6671, 0.056], ["Ga", 0.8334, 0.9991, 0.0564], ["Ga", 0.6665, 0.1678, 0.0559], ["Ga", 0.8327, 0.4999, 0.0562], ["Ga", 0.0009, 0.8336, 0.0555], ["Ga", 0.0005, 0.3334, 0.0566], ["N", 0.0, 0.5, 0.07], ["N", 0.1667, 0.8333, 0.07], ["N", 0.0, 0.0, 0.07], ["N", 0.1667, 0.3333, 0.07], ["N", 0.3333, 0.6667, 0.07], ["N", 0.3333, 0.1667, 0.07], ["N", 0.5, 0.5, 0.07], ["N", 0.6667, 0.8333, 0.07], ["N", 0.5, 0.0, 0.07], ["N", 0.6667, 0.3333, 0.07], ["N", 0.8333, 0.6667, 0.07], ["N", 0.8333, 0.1667, 0.07], ["Ga", 0.0, 0.5, 0.1123], ["Ga", 0.1667, 0.8333, 0.1123], ["Ga", 0.0, 0.0, 0.1123], ["Ga", 0.1667, 0.3333, 0.1123], ["Ga", 0.3333, 0.6667, 0.1123], ["Ga", 0.3333, 0.1667, 0.1123], ["Ga", 0.5, 0.5, 0.1123], ["Ga", 0.6667, 0.8333, 0.1123], ["Ga", 0.5, 0.0, 0.1123], ["Ga", 0.6667, 0.3333, 0.1123], ["Ga", 0.8333, 0.6667, 0.1123], ["Ga", 0.8333, 0.1667, 0.1123], ["N", 0.1667, 0.6667, 0.1262], ["N", 0.3333, 1.0, 0.1262], ["N", 0.1667, 0.1667, 0.1262], ["N", 0.3333, 0.5, 0.1262], ["N", 0.5, 0.8333, 0.1262], ["N", 0.5, 0.3333, 0.1262], ["N", 0.6667, 0.6667, 0.1262], ["N", 0.8333, 1.0, 0.1262], ["N", 0.6667, 0.1667, 0.1262], ["N", 0.8333, 0.5, 0.1262], ["N", 0.0, 0.8333, 0.1262], ["N", 1.0, 0.3333, 0.1262], ["Ga", 0.1667, 0.6667, 0.1685], ["Ga", 0.3333, 1.0, 0.1685], ["Ga", 0.1667, 0.1667, 0.1685], ["Ga", 0.3333, 0.5, 0.1685], ["Ga", 0.5, 0.8333, 0.1685], ["Ga", 0.5, 0.3333, 0.1685], ["Ga", 0.6667, 0.6667, 0.1685], ["Ga", 0.8333, 1.0, 0.1685], ["Ga", 0.6667, 0.1667, 0.1685], ["Ga", 0.8333, 0.5, 0.1685], ["Ga", 0.0, 0.8333, 0.1685], ["Ga", 1.0, 0.3333, 0.1685], ["N", 0.0, 0.5, 0.1823], ["N", 0.1667, 0.8333, 0.1823], ["N", 0.0, 0.0, 0.1823], ["N", 0.1667, 0.3333, 0.1823], ["N", 0.3333, 0.6667, 0.1823], ["N", 0.3333, 0.1667, 0.1823], ["N", 0.5, 0.5, 0.1823], ["N", 0.6667, 0.8333, 0.1823], ["N", 0.5, 0.0, 0.1823], ["N", 0.6667, 0.3333, 0.1823], ["N", 0.8333, 0.6667, 0.1823], ["N", 0.8333, 0.1667, 0.1823], ["Ga", 0.0, 0.5, 0.2247], ["Ga", 0.1667, 0.8333, 0.2247], ["Ga", 0.0, 0.0, 0.2247], ["Ga", 0.1667, 0.3333, 0.2247], ["Ga", 0.3333, 0.6667, 0.2247], ["Ga", 0.3333, 0.1667, 0.2247], ["Ga", 0.5, 0.5, 0.2247], ["Ga", 0.6667, 0.8333, 0.2247], ["Ga", 0.5, 0.0, 0.2247], ["Ga", 0.6667, 0.3333, 0.2247], ["Ga", 0.8333, 0.6667, 0.2247], ["Ga", 0.8333, 0.1667, 0.2247], ["N", 0.1667, 0.6667, 0.2385], ["N", 0.3333, 1.0, 0.2385], ["N", 0.1667, 0.1667, 0.2385], ["N", 0.3333, 0.5, 0.2385], ["N", 0.5, 0.8333, 0.2385], ["N", 0.5, 0.3333, 0.2385], ["N", 0.6667, 0.6667, 0.2385], ["N", 0.8333, 1.0, 0.2385], ["N", 0.6667, 0.1667, 0.2385], ["N", 0.8333, 0.5, 0.2385], ["N", 0.0, 0.8333, 0.2385], ["N", 1.0, 0.3333, 0.2385], ["H", 0.3333, 1.0, 0.2606], ["H", 0.1667, 0.1667, 0.2606], ["H", 0.3333, 0.5, 0.2606], ["H", 0.5, 0.8333, 0.2606], ["H", 0.6667, 0.6667, 0.2606], ["H", 0.6667, 0.1667, 0.2606], ["H", 0.8333, 0.5, 0.2606], ["H", 0.0, 0.8333, 0.2606], ["H", 1.0, 0.3333, 0.2606], ["O", 0.8213, 0.6857, 0.6473], ["O", 0.0565, 0.8772, 0.7105], ["O", 0.7036, 0.9185, 0.8651], ["O", 0.8535, 0.8509, 0.8306], ["O", 0.4962, 0.9155, 0.7245], ["O", 0.0027, 0.3192, 0.6872], ["O", 0.7005, 0.5918, 0.7377], ["O", 0.5351, 0.0685, 0.9016], ["O", 0.962, 0.1408, 0.8351], ["Si", 0.2471, 0.1026, 0.8933], ["Dy", 0.3032, 0.5954, 0.8773], ["O", 0.693, 0.8303, 0.6431], ["Si", 0.6268, 0.3022, 0.8293], ["O", 0.1414, 0.5208, 0.9151], ["O", 0.2749, 0.7213, 0.8054], ["Dy", 0.5329, 0.973, 0.8625], ["O", 0.3297, 0.4093, 0.7642], ["Dy", 0.8805, 0.6784, 0.8587], ["Si", 0.3984, 0.5518, 0.6679], ["O", 0.0658, 0.1807, 0.7591], ["O", 0.7566, 0.2933, 0.6792], ["O", 0.0071, 0.8831, 0.7632], ["Dy", 0.5998, 0.9126, 0.7718], ["Si", 0.0685, 0.8157, 0.7417], ["Dy", 0.5027, 0.4404, 0.8681], ["O", 0.1755, 0.382, 0.9598], ["O", 0.6172, 0.1334, 0.7597], ["O", 0.8654, 0.3097, 0.7849], ["O", 0.0756, 0.7564, 0.8346], ["Si", 0.8296, 0.9983, 0.9492], ["O", 0.7038, 0.4486, 0.8473], ["Dy", 0.9611, 0.3254, 0.8262], ["O", 0.7519, 0.3786, 0.7403], ["O", 0.8387, 0.5386, 0.6945], ["Si", 0.7251, 0.2888, 0.7721], ["O", 0.2746, 0.4368, 0.6893], ["O", 0.6459, 0.3394, 0.7945], ["O", 0.3445, 0.9753, 0.8269], ["Dy", 0.1889, 0.0063, 0.675], ["O", 0.8959, 0.8288, 0.8928], ["O", 0.8027, 0.9616, 0.7646], ["O", 0.2257, 0.8382, 0.7458], ["Dy", 0.5805, 0.1572, 0.714], ["O", 0.3759, 0.1957, 0.6464], ["O", 0.3278, 0.1942, 0.9612], ["Si", 0.84, 0.2054, 0.677], ["O", 0.4247, 0.5247, 0.903], ["O", 0.8186, 0.6478, 0.9595], ["O", 0.6519, 0.6694, 0.8601], ["Dy", 0.3613, 0.5848, 0.8007], ["O", 0.3594, 0.6363, 0.6456], ["Dy", 0.9432, 0.0356, 0.8768], ["O", 0.3129, 0.7867, 0.8598], ["O", 0.6891, 0.85, 0.959], ["Si", 0.1343, 0.2911, 0.6783], ["O", 0.6778, 0.3672, 0.9577], ["Si", 0.8039, 0.4488, 0.6651], ["Si", 0.829, 0.8308, 0.6587], ["Dy", 0.0815, 0.5382, 0.7117], ["O", 0.5849, 0.8049, 0.8163], ["O", 0.3954, 0.2465, 0.8971], ["O", 0.5217, 0.0245, 0.9602], ["O", 0.0579, 0.4762, 0.8637], ["Si", 0.8034, 0.54, 0.7295], ["O", 0.2227, 0.9586, 0.9078], ["Si", 0.1598, 0.3459, 0.7653], ["O", 0.4563, 0.2435, 0.8356], ["O", 0.3023, 0.6577, 0.9598], ["O", 0.6562, 0.3939, 0.6452], ["O", 0.7526, 0.0886, 0.701], ["Dy", 0.5931, 0.8789, 0.6806], ["O", 0.1751, 0.8294, 0.9592], ["Dy", 0.6951, 0.1944, 0.9314], ["O", 0.1561, 0.2982, 0.6444], ["Si", 0.9956, 0.4862, 0.8952], ["O", 0.9696, 0.6379, 0.7399], ["O", 0.6722, 0.5371, 0.9119], ["O", 0.3735, 0.5084, 0.8436], ["O", 0.9811, 0.6259, 0.8979], ["O", 0.1421, 0.3936, 0.7979], ["Dy", 0.9918, 0.0243, 0.7979], ["O", 0.1781, 0.8611, 0.6458], ["Dy", 0.0106, 0.802, 0.929], ["O", 0.8306, 0.1374, 0.9625], ["Dy", 0.3229, 0.3358, 0.9326], ["O", 0.8643, 0.343, 0.9048], ["O", 0.9401, 0.4912, 0.6462], ["Dy", 0.9419, 0.9973, 0.7286], ["O", 0.2135, 0.1039, 0.8032], ["Si", 0.6765, 0.5101, 0.9457], ["O", 0.532, 0.9841, 0.65], ["O", 0.5105, 0.6516, 0.691], ["Dy", 0.3698, 0.8928, 0.9289], ["Dy", 0.4871, 0.5453, 0.7341], ["O", 0.9774, 0.9612, 0.6463], ["O", 0.6723, 0.1887, 0.8376], ["Si", 0.6944, 0.8084, 0.8401], ["Si", 0.3317, 0.8667, 0.7183], ["O", 0.8079, 0.0099, 0.9154], ["O", 0.0153, 0.5005, 0.9631], ["O", 0.5341, 0.5012, 0.9602], ["O", 0.2085, 0.0731, 0.8587], ["Si", 0.4969, 0.3382, 0.6613], ["O", 0.8028, 0.8627, 0.6913], ["O", 0.2628, 0.7244, 0.6998], ["O", 0.1111, 0.1536, 0.6941], ["O", 0.1349, 0.1473, 0.9054], ["O", 0.9634, 0.9812, 0.9593], ["Si", 0.1574, 0.5168, 0.9503], ["Si", 0.3023, 0.0986, 0.8291], ["O", 0.4674, 0.4665, 0.649], ["O", 0.1308, 0.4409, 0.7422], ["O", 0.5162, 0.3262, 0.6947], ["O", 0.3564, 0.0119, 0.703], ["Si", 0.2362, 0.7983, 0.8303], ["Dy", 0.6344, 0.747, 0.9071], ["O", 0.4906, 0.6964, 0.7609], ["O", 0.8448, 0.1506, 0.6458], ["O", 0.4664, 0.7912, 0.9014]]}, "definitions": "The barrier for holes is the channel's valence edge less the insulator's, and that for electrons is the insulator's conduction edge less the channel's. By our own rule, the glass's valence edge passes over one filled level for every 20 anions, which in oxides usually puts it 0.2 to 0.7 eV under the highest, and with nitrogen can put it further. Its conduction edge passes over up to as many empty levels that are spread over fewer than ten atoms.", "run_times": ["r²SCAN and HSE06 on the channel's crystal in our DFT code (4 atoms): 11 s on 16 vCPUs (Intel Xeon).", "melt, quench and vibrations of the glass with PET-MAD, 6 runs (110 atoms): 1,764 to 3,794 s each on 4 vCPUs (AMD EPYC).", "r²SCAN relaxation of the glass in our DFT code, 6 runs (110 atoms): 126 to 556 s each on 16 vCPUs (AMD EPYC, Intel Xeon).", "levels of the glass in our DFT code, once with HSE06 and twice with dielectric-dependent PBE0, 6 runs (110 atoms): 210 to 660 s each on 16 vCPUs (AMD EPYC, Intel Xeon).", "melt and quench of the insulator on the channel with PET-MAD, 10 runs (287 atoms): 1,273 to 1,642 s each on 16 vCPUs (AMD EPYC, Intel Xeon).", "r²SCAN relaxation of the stack in our DFT code, 10 runs (377 atoms): 651 to 1,443 s each on 16 vCPUs (Intel Xeon)."]}